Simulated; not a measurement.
{"material": "amorphous Y₂Zn₂O₅ on 4H-SiC", "family": "amorphous insulators on GaN and silicon carbide", "design": {"channel": "4H-SiC", "host": "Y", "guest": "Zn", "share": 0.5, "nitrogen": 0}, "what": "band alignment of amorphous Y₂Zn₂O₅ on 4H-SiC(0001)", "method": "The line-up is the mean of 10 stacks in r²SCAN, and the insulator's edges are the median of 6 vibrating cells in dielectric-dependent PBE0. All were quenched with the learned potential PET-MAD. The channel's edges are HSE06's, with spin–orbit coupling. The code is our DFT code, but for the channel's lattice and spin–orbit shift and the permittivity, which are VASP's. The interfaces are abrupt, with no interlayer. A stack has a gap if r²SCAN gives it over 0.3 eV at its one k-point. The others are averaged in, and the barriers are unsound if they are the majority. The optical permittivity is from r²SCAN in VASP.", "check_against_measurements": {"summary": "Barriers for holes were compared with 18 photoemission values from three groups, mostly of simple oxides on GaN. A change of insulator within one group's values was 0.63 eV off, against 1.03 eV for predicting no change, but among the metal oxides alone it was hardly better than predicting no change. Barriers for electrons failed the same check (1.6 eV off, no better than no change), and oxynitrides, the interface's own dipole and the other properties are unchecked.", "properties": {"barrier for holes": {"bar": "missed, with an error in a change of 0.63 eV, where 0.5 was allowed and predicting no change gives 1.03", "least_change_taken_as_resolved": "0.65 eV"}}, "failed": {"barrier for electrons": "an error in a change of 1.63 eV, against a bar of 0.50 and 1.60 for predicting no change"}}, "known_limit": "Against 12 measured cases on GaN and SiC, ten of this method's conduction edges were within about 0.8 eV, as often high as low. MgO's was about 3 eV too low, and that of an oxide of Al and Ti 1.5 eV too high. So a change in the barrier for electrons between insulators was no better than predicting none.", "caveats": ["By our own rule, a cell is partly crystallised if its cations' strongest Bragg peak is over half a perfect crystal's. Glassy ones have 0.15 to 0.4 of it, and some lie between.", "The hybrid's gaps of these glasses can miss those of real films by about 2 eV either way. Silica's is 9.9 eV against a measured 8.9 (Afanas'ev and Stesmans, 2000), and MgO's barriers on GaN are 2.3 eV for holes and 0.1 for electrons, against a measured 1.2 and 2.8 (Supardan and colleagues, 2019)."], "percent_of_stacks_with_a_gap": 80.0, "channel_gap_ev": 3.137, "values": {"electron_barrier_ev": -1.024, "hole_barrier_ev": 2.423, "insulator_gap_ev": 4.536, "density_g_cm3": 5.144, "optical_permittivity": 3.824}, "standard_errors_of_sampling": {"electron_barrier_ev": 0.138, "hole_barrier_ev": 0.138, "insulator_gap_ev": 0.033, "density_g_cm3": 0.042, "optical_permittivity": 0.03}, "partly_crystallised_but_counted_with_the_rest": {"stacks": "0 of 10", "cells_of_the_glass": "0 of 6"}, "definitions": "The barrier for holes is the channel's valence edge less the insulator's, and that for electrons is the insulator's conduction edge less the channel's. By our own rule, the glass's valence edge passes over one filled level for every 20 anions, which in oxides usually puts it 0.2 to 0.7 eV under the highest, and with nitrogen can put it further. Its conduction edge passes over up to as many empty levels that are spread over fewer than ten atoms.", "run_times": ["r²SCAN and HSE06 on the channel's crystal in our DFT code (8 atoms): 8 s on 16 vCPUs (Intel Xeon).", "melt, quench and vibrations of the glass with PET-MAD, 6 runs (117 atoms): 1,657 to 2,624 s each on 4 vCPUs (AMD EPYC).", "r²SCAN relaxation of the glass in our DFT code, 6 runs (117 atoms): 136 to 1,255 s each on 16 vCPUs (AMD EPYC, Intel Xeon).", "levels of the glass in our DFT code, once with HSE06 and twice with dielectric-dependent PBE0, 6 runs (117 atoms): 314 to 1,320 s each on 16 vCPUs (AMD EPYC, Intel Xeon).", "melt and quench of the insulator on the channel with PET-MAD, 10 runs (288 atoms): 622 to 1,506 s each on 16 vCPUs (AMD EPYC, Intel Xeon).", "r²SCAN relaxation of the stack in our DFT code, 10 runs (384 atoms): 258 to 739 s each on 16 vCPUs (AMD EPYC, Intel Xeon)."]}